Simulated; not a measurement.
{"defect": "a vacancy of O", "passivant": "F", "place": "7.3 Å into the bixbyite In₂O₃ from interface 1, bixbyite In₂O₃(001) under amorphous Al₂O₃", "stack": "amorphous Al₂O₃ on bixbyite In₂O₃(001)", "series": ["the passivants of one O vacancy (at O53, a vacancy of O) in a stack of amorphous Al₂O₃ on bixbyite In₂O₃(001), by the passivant", "F at the O vacancy of bixbyite In₂O₃ in a stack of amorphous Al₂O₃ on bixbyite In₂O₃(001), by its depth at interface 1, bixbyite In₂O₃(001) under amorphous Al₂O₃"], "model": "The clean cell has 230 atoms and is 10.2 × 10.2 Å in the plane. It repeats 15 Å of bixbyite In₂O₃ and 12 Å of amorphous Al₂O₃, with no vacuum. The periodic stack has 15 Å of bixbyite In₂O₃(001), at its own lattice, and 12 Å of amorphous Al₂O₃, with two abrupt interfaces and no hydrogen. The glass was melted and quenched between the crystal's faces, with springs to keep the crystal whole, on the learned potential NEP89, and then annealed on the learned potential PET-MAD, while a restraint kept the layers from polarising along the normal. This one was chosen from 8 that r²SCAN relaxed, by their energies, gaps, built-in fields and odd coordinations. r²SCAN aged it by keeping whichever of 140 local disturbances lowered it, and relaxed its atoms and its period. It is one model of many possible local structures. The disorder of so small a cell leaves a built-in field of about 0.5 V/nm in the film, in HSE06, which shifts its levels with depth.", "method": "Plane-wave PAW DFT in our DFT code, with waves that fade out about a cutoff of 510 eV and end at 561, the one k-point (¼, ¼, ¼) and 0.01 eV of Gaussian smearing. The meta-GGA r²SCAN and the screened hybrid HSE06 each relaxed all the atoms, at a fixed lattice. The learned potential PET-MAD, which knows no charge, relaxed 46 starts of the bare defect and 44 with the passivant, and proposed their forms. Rough neutral single points, and then the relaxed states' orbitals, suggested which charges could be stable with the Fermi level between about -0.2 and 2.9 eV on HSE06's scale below. No charge past ±4 was tried, nor past ±2 in a cell that differs from the clean one only by an O atom or an added H. r²SCAN relaxed the likeliest forms, and any that were built by rule, with the charge +2, +1 or 0 when bare and +1 or 0 with the passivant. In each charge that the bare defect or the passivated one held, it also relaxed any new form among the lowest two that another learned potential found from those forms and 32 or more distortions. For the bare and the passivated defect that search had two rounds, whose starts and forms are counted together, repeats included. The second had more and other distortions, and handed up to twice as many forms to r²SCAN. HSE06 relaxed the lowest of them, and further starts. Each charge's lowest state was then solved again with a free spin and a search for lower electronic states. A charge counts only if it stays at the defect, and its periodic images are removed by this study's own solution of Komsa and Pasquarello's model for layered dielectrics. The single points are only of the charges that HSE06 holds. So small a cell can't show a shallow level. A layer's band edges are calculated apart, in the same functional on a k-mesh, and lined up by the potential at its inner atoms. They are the bulk material's, and lack a thin layer's confinement, though a monolayer's are those of the lone sheet. A crystal's have r²SCAN's shift from spin–orbit coupling, which nothing else has, and a glass's lie in the tails of its bands. No energy has vibrations or temperature.", "known_errors": "Against 10 measured activation energies of H₂'s reaction with dangling bonds and of the H's loss, with zero-point terms, HSE06 was 0.35 eV off on average (16% of their size). That missed our marks, but beat predicting no change between like cases. The others' mean misses were: HISS 0.36 eV (17%), r²SCAN 0.39 eV (18%). At the Si and Ge of a channel, its barriers counted from H₂ in the gas were on average 0.33 eV too low (21%), and its energies to free an H atom 0.48 eV too high (18%). Some of the measured barriers count from H₂ dissolved in the oxide, which could move that first error by 0.1 eV (6%) either way. Those are all in Si, SiGe, SiC or SiO₂, and no other material's, passivant's or step's energy was checked. r²SCAN's anharmonic X–H stretches were on average 2.6% from 12 measured ones, some of them on free surfaces. That failed our check, as it did no better between like cases than predicting no change. Against 10 measured levels of dangling bonds at Si and SiC under SiO₂, HSE06 was 0.58 eV off on average (28% of the gap). That failed our check, as it did no better between like cases than predicting no change. On Si its +1/0 levels were on average 0.31 eV too low (28%), and its 0/−1 levels 0.13 eV too high (12%). On SiC those of a C adatom over a second-layer C, which may not be the measured centre, were 2.01 eV too high (62%). Against 46 measured levels of main-group defects in bulk crystals, placed in the middle of such stacks' channels, HSE06 gave a value for 43, and was 0.13 eV off on average (7% of the gap). That missed our marks, but beat predicting no change between like cases. Against 24 measured levels of transition metals placed likewise, HSE06 was 0.18 eV off on average (13% of the gap). That passed our check. Against 9 measured levels in insulators, which are less surely assigned, HSE06 gave a value for 7, and was 0.54 eV off on average (8% of the insulator's calculated gap), mostly too low. That missed our marks, but beat predicting no change between like cases. Against 36 measured valence offsets at insulators, HSE06 was 0.73 eV off on average (36% of their size), mostly too low. That missed our marks, but beat predicting no change between like cases. HSE06's isotropic hyperfine couplings were a median of 22% from 9 measured ones. That missed our marks, but beat predicting no change between like cases. A 4×4 k-mesh moved r²SCAN's formation energies of seven defects by up to 0.03 eV (about 1%) in a stack on Si that is 12 Å wide, and a Si vacancy's by 0.18 eV (about 5%) in one of 11 Å. The search for forms had one round unless the method says two, and it can miss a lower one, above all in a glass. After one round, a harder search put some charge over 0.1 eV lower in r²SCAN in 18 of 70 random defects, by 0.55 eV on average (19% of those formation energies) and up to 1.3. After two, a third round did so in 8 of 50 others, by 0.47 eV on average (23% of those formation energies) and up to 1.0. A state with fewer than two unpaired electrons had our DFT code's light search for lower electronic states, and its standard one lowered none of 180 such states. In 139 defects, VASP's r²SCAN levels on the same structures differed by 0.02 eV on average (0.8% of the first layer's HSE06 gap). In 73 cases drawn at random, a wider search from another seed found a passivated form over 0.1 eV lower in r²SCAN for 21, by up to 3.44 eV (74% of its binding energy). In 69 cases, VASP's r²SCAN binding energy on the same structures differed by 0.03 eV on average (0.5%).", "notes": ["The lone interstitial: In HSE06's charge −1 it brings the new bonds In24–F231, In27–F231, In32–F231, Al127–O194, Al133–O230 and Al139–O204. Charge +1 is lower in part of the gap, with holes in a new bond between two of the stack's anions beside the F.", "Bare: At a level outside the gap of bixbyite In₂O₃, one of the two charges would in time give its carrier to those bands. It stays at the defect here, since this thin cell's gap is wider or its own atoms hold it.", "With the passivant: Other charges were tried only in r²SCAN, which gave none that HSE06 took up. This cell can't show a shallow level."], "conventions": "Edges, levels and orbitals count from each functional's own valence edge of bixbyite In₂O₃, where that layer comes nearest to the bare defect, though a lone interstitial inside that layer counts from the edge at its own place. A built-in field makes that edge vary with depth, which moves any energy that changes the charge. A binding energy is what it takes to remove the passivant, and a reaction energy is negative where passivation gives energy off. An energy at an edge or at mid-gap has the Fermi level there in bixbyite In₂O₃, and each defect in its lowest held charge. Atoms keep their numbers in the clean stack, added ones follow those, and z runs across the layers. Each near atom is at its periodic image nearest the defect, so a bond may cross the cell's edge. An IAO charge is an atom's charge in our DFT code's intrinsic atomic orbitals.", "band_edges_eV": {"HSE06": {"bixbyite In₂O₃": {"valence": 0.0, "conduction": 2.6}, "amorphous Al₂O₃": {"valence": -0.1, "conduction": 5.34}}, "HISS": {"bixbyite In₂O₃": {"valence": 0.0, "conduction": 3.55}, "amorphous Al₂O₃": {"valence": -0.18, "conduction": 6.33}}, "TASK": {"bixbyite In₂O₃": {"valence": 0.0, "conduction": 2.67}, "amorphous Al₂O₃": {"valence": -0.06, "conduction": 6.06}}, "r²SCAN": {"bixbyite In₂O₃": {"valence": 0.0, "conduction": 1.67}, "amorphous Al₂O₃": {"valence": 0.02, "conduction": 4.39}}, "G₀W₀ from HSE06, in the bulk crystal, on HSE06's scale, with no like correction to the defect's levels": {"known_error": "G₀W₀'s edges aren't shown to be better than the hybrids'. It has no vertex terms or vibrations, its gap of Si is 1.41 eV, or 26% over the 1.12 measured at room temperature, and a start from r²SCAN made seven crystals' gaps 6 to 15% narrower.", "bixbyite In₂O₃": {"valence": -0.86, "conduction": 2.54}}}, "binding_energy_eV": {"against a free F atom": {"with both in charge +1": {"HSE06": 5.74, "HISS": 6.1, "r²SCAN": 6.05}, "at the valence edge": {"HSE06": 3.09, "HISS": 2.75, "r²SCAN": 4.16}, "at mid-gap": {"HSE06": 4.39, "HISS": 4.53, "r²SCAN": 4.99}, "at the conduction edge": {"HSE06": 5.69, "HISS": 5.94, "r²SCAN": 5.82}}, "against interstitial F, as found at one place 7.2 Å into the bixbyite In₂O₃": {"at the valence edge, with that as the fluoride ion": {"HSE06": 3.27, "r²SCAN": 3.17}, "at mid-gap, with that as the fluoride ion": {"HSE06": 3.27, "r²SCAN": 3.17}, "at the conduction edge, with that as the fluoride ion": {"HSE06": 3.27, "r²SCAN": 3.17}, "at the valence edge, with that in its lowest charge, which in HSE06 is +1": {"HSE06": 0.4, "r²SCAN": 2.05}, "at mid-gap, with that in its lowest charge, which in HSE06 is +1": {"HSE06": 3.0, "r²SCAN": 3.17}}}, "reaction_energy_at_mid-gap_eV": {"exchanging atoms with F₂ molecules": {"HSE06": -3.61, "HISS": -3.88, "r²SCAN": -4.13}, "from HF, giving off 1/2 H₂": {"r²SCAN": -1.32}}, "effect on the gap of bixbyite In₂O₃": {"bare, it has the charge +2 across the gap, as a fixed charge or an ionised donor; with the passivant, it has the charge +1 across the gap, as a fixed charge or an ionised donor": ["HSE06", "r²SCAN"], "bare, it has a deep level in the gap; with the passivant, it has the charge +1 across the gap, as a fixed charge or an ionised donor": ["HISS"]}, "lowest_held_charges_as_the_Fermi_level_rises_through_that_gap": {"bare": {"HSE06": ["+2"], "HISS": ["+2", "+1", "0"], "TASK": ["+2", "0"], "r²SCAN": ["+2"]}, "passivated": {"HSE06": ["+1"], "HISS": ["+1"], "r²SCAN": ["+1"]}}, "charge_transition_levels_eV": {"bare": {"+2/+1": {"HSE06": 2.66, "HISS": 3.35, "TASK": 2.3, "r²SCAN": 1.89}, "+1/0": {"HSE06": 2.72, "HISS": 3.38, "TASK": 2.22, "r²SCAN": 1.94}}, "passivated": "No deep level was found."}, "agreement_of_the_functionals": {"spread_of_the_binding_energy_at_mid-gap": "0.60 eV, or 14% of HSE06's binding energy", "all_give_the_reaction_with_the_elements_one_sign": true, "all_give_one_effect_on_the_gap": false}, "bare_at_mid-gap_in_HSE06": [{"charge": "+2", "net_spin_moment_mu_B": 0, "atoms": [{"atom": "In27", "bonds_angstrom": {"O68": 2.077, "O71": 2.096, "O50": 2.122, "O84": 2.161, "O57": 2.195}, "iao_charge": 1.2, "iao_charge_in_the_clean_stack": 1.23}, {"atom": "In22", "bonds_angstrom": {"O77": 2.071, "O75": 2.097, "O58": 2.152, "O52": 2.153, "O63": 2.156}, "iao_charge": 1.22, "iao_charge_in_the_clean_stack": 1.22}, {"atom": "In26", "bonds_angstrom": {"O69": 2.081, "O70": 2.093, "O54": 2.103, "O60": 2.154, "O58": 2.194}, "iao_charge": 1.22, "iao_charge_in_the_clean_stack": 1.23}, {"atom": "In19", "bonds_angstrom": {"O61": 2.053, "O75": 2.109, "O60": 2.109, "O50": 2.132, "O78": 2.195}, "iao_charge": 1.21, "iao_charge_in_the_clean_stack": 1.22}, {"atom": "Al128", "bonds_angstrom": {"O221": 1.751, "O213": 1.788, "O196": 1.807, "O228": 1.82}, "bond_angles_degrees": [94.6, 95.4, 101.5, 105.3, 126.8, 137.2], "iao_charge": 1.36, "iao_charge_in_the_clean_stack": 1.32}, {"atom": "O204", "bonds_angstrom": {"Al150": 1.799, "Al157": 1.892, "Al139": 2.011}, "bond_angles_degrees": [91.7, 96.8, 164.3], "iao_charge": -0.89, "iao_charge_in_the_clean_stack": -0.88}, {"atom": "Al133", "bonds_angstrom": {"O180": 1.875, "O217": 1.878, "O210": 1.913, "O165": 1.968, "O221": 1.971, "O230": 2.19}, "iao_charge": 1.33, "iao_charge_in_the_clean_stack": 1.32}, {"atom": "O196", "bonds_angstrom": {"Al158": 1.772, "Al128": 1.807, "Al150": 2.06}, "bond_angles_degrees": [98.8, 118.3, 142.9], "iao_charge": -0.88, "iao_charge_in_the_clean_stack": -0.88}], "distances_across_the_defect_angstrom": {"In22–In19": 3.61, "In27–In19": 3.66, "In26–In19": 3.7, "In22–In26": 3.77, "In27–In22": 4.27, "In27–In26": 4.3}, "new_bonds_angstrom": {"Al133–O230": 2.19, "Al139–O204": 2.01}, "broken_bonds_angstrom": {"Al128–O204": 2.77, "Al133–O196": 2.9}, "largest_move_of_a_host_atom_angstrom": {"within 5 Å": 0.28, "beyond": 0.57}, "localised_orbitals": [{"eV": 2.81, "spin": "both", "filling": 0.0, "share_on_the_near_atoms": 0.41, "largest_shares": {"In27": 0.05, "In22": 0.04, "In26": 0.04, "O50": 0.03}}], "included_correction_for_periodic_images_eV": 0.19}], "passivated_in_HSE06": [{"charge": "+1", "net_spin_moment_mu_B": 0, "atoms": [{"atom": "F231", "bonds_angstrom": {"In27": 2.217, "In22": 2.326, "In26": 2.365}, "bond_angles_degrees": [98.6, 128.4, 129.3], "iao_charge": -0.5}], "new_bonds_angstrom": {"In22–F231": 2.33, "In26–F231": 2.37, "In27–F231": 2.22}, "largest_move_of_a_host_atom_angstrom": {"within 5 Å": 0.16, "beyond": 0.05}, "included_correction_for_periodic_images_eV": 0.06, "near_atoms_angstrom": {"F231": [0.0, 0.0, 0.0], "In27": [1.69, -0.94, 1.08], "In22": [-1.39, -0.91, -1.63], "In26": [-1.4, 1.76, 0.72], "In19": [1.28, 1.37, -1.59], "O58": [-2.65, 0.48, -0.56], "O50": [2.71, 0.53, -0.2], "O68": [0.07, -1.84, 2.13], "O60": [0.09, 2.76, -0.54], "O75": [-0.31, 0.54, -2.77], "O69": [-2.27, 0.55, 2.2], "O52": [-2.26, -2.29, -0.21], "O57": [2.36, -2.23, -0.56], "O63": [0.1, -2.25, -2.46], "O84": [2.41, 0.47, 2.55], "O70": [-0.35, 2.82, 2.2], "In30": [-3.47, -0.89, 1.0]}}], "charges_tried_and_not_held_with_the_passivant": {"r²SCAN": {"0": "an electron lay in the stack's own empty states, wholly or in part"}}, "run_times": ["r²SCAN relaxation in our DFT code, 43 runs (229 to 231 atoms): 45 to 687 s each on 16 vCPUs (AMD EPYC, Intel Xeon, Intel Xeon 6975P-C).", "search of the defect's forms with the learned potential PET-MAD, 6 runs (229 to 231 atoms): 102 to 544 s each on 16 vCPUs (AMD EPYC, Intel Xeon).", "r²SCAN single point with a search for lower states in our DFT code, 9 runs (229 to 231 atoms): 81 to 283 s each on 16 vCPUs (AMD EPYC, Intel Xeon).", "r²SCAN rough single points on the proposed forms in our DFT code, 9 runs (229 to 231 atoms): 42 to 239 s each on 16 vCPUs (AMD EPYC, Intel Xeon).", "relaxations with a learned potential, and not DFT, 14 runs (229 to 231 atoms): 6 to 15 s each on one shared H100.", "HSE06 relaxation in our DFT code, 5 runs (229 to 230 atoms): 175 to 555 s each on 16 vCPUs (AMD EPYC, Intel Xeon).", "HSE06 single point with a search for lower states in our DFT code, 5 runs (229 to 230 atoms): 371 to 1,236 s each on 32 vCPUs (AMD EPYC, AMD EPYC 9755).", "HISS single point with a search for lower states in our DFT code, 5 runs (229 to 230 atoms): 462 to 1,270 s each on 32 vCPUs (AMD EPYC, AMD EPYC 9755, Intel Xeon).", "TASK single point with a search for lower states in our DFT code, 4 runs (229 to 230 atoms): 94 to 510 s each on 16 vCPUs (AMD EPYC, Intel Xeon, Intel Xeon 6975P-C).", "HSE06 relaxation in our DFT code, 4 runs (231 atoms): 14 to 24 s each on one H200.", "HSE06 single point with a search for lower states in our DFT code, 3 runs (231 atoms): 27 to 40 s each on one H200."]}